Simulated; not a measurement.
{"formula": "C7H13N3O3", "space_group": "P-1", "property": "spin–orbit splittings at the band edges", "method": {"name": "r²SCAN with spin–orbit coupling", "program": "dft", "known_error": "In our tests on 11 semiconductors with no atom heavier than tellurium, r²SCAN's split-off energies were typically 5% under the measured ones (in Carrier and Wei, arXiv:cond-mat/0403409), while its gaps are usually too narrow, and its spin splittings have had only one test against measurement (Sakano et al., arXiv:1205.3005)."}, "notes": ["The bands, and so the gap, were made self-consistent with spin–orbit coupling, with no atom moved.", "The crystal has an inversion, which with time reversal keeps every level twofold, so no band's spins are split.", "Coordinates of k are in the reciprocal axes of the conventional cell.", "The remaining notes are on the crystal's structure and ground state.", "In a crystal of molecules, the gap in r²SCAN+rVV10 was typically 35 to 45% narrower than by G₀W₀ in our tests."], "structure": {"cell": {"a": 7.231, "b": 8.174, "c": 7.954, "alpha": 107.73, "beta": 109.19, "gamma": 96.04}, "sites": [["C", "2i", 0.0341, 0.3895, 0.2384], ["C", "2i", 0.1074, 0.6879, 0.3089], ["C", "2i", 0.1227, 0.1273, 0.766], ["C", "2i", 0.251, 0.4477, 0.8393], ["C", "2i", 0.2583, 0.4668, 0.3578], ["C", "2i", 0.2774, 0.2617, 0.7567], ["C", "2i", 0.4298, 0.0692, 0.2214], ["H", "2i", 0.0031, 0.3179, 0.0875], ["H", "2i", 0.0369, 0.6976, 0.7093], ["H", "2i", 0.1262, -0.0063, 0.686], ["H", "2i", 0.1553, 0.1367, 0.9138], ["H", "2i", 0.2016, 0.9421, 0.3389], ["H", "2i", 0.2606, 0.2327, 0.6083], ["H", "2i", 0.2857, 0.4884, 0.9935], ["H", "2i", 0.2936, 0.4774, 0.5061], ["H", "2i", 0.3535, 0.3906, 0.3017], ["H", "2i", 0.3483, 0.5447, 0.818], ["H", "2i", 0.3731, 0.8952, 0.9703], ["H", "2i", 0.414, 0.7386, 0.4458], ["H", "2i", 0.4283, 0.2511, 0.8344], ["O", "2i", 0.3224, 0.9172, 0.0783], ["O", "2i", 0.3829, 0.1062, 0.366], ["O", "2i", 0.4335, 0.8346, 0.7948], ["N", "2i", 0.0435, 0.4503, 0.7397], ["N", "2i", 0.0797, 0.8465, 0.3163], ["N", "2i", 0.2861, 0.6433, 0.3472]], "relaxed_in": "r²SCAN+rVV10", "starting_structure": "a measured one from the Crystallography Open Database"}, "values": {"r²SCAN_gap_without_the_coupling_eV": 5.24, "r²SCAN_gap_with_the_coupling_eV": 5.24, "valence_top_at": "zone-boundary point k = (0, 0.5, 0)", "conduction_bottom_at": "near k = (0.42, −0.37, 0.13)", "valence_spin_splitting_meV": 0, "valence_spin_splitting_coefficient_α_eV_Å": 0, "conduction_spin_splitting_meV": 0, "conduction_spin_splitting_coefficient_α_eV_Å": 0}, "ground_state": {"method": "r²SCAN+rVV10", "program": "dft", "energy_above_hull_meV_per_atom": 117, "magnetic_order": "none"}, "notes_on_the_results": {"notes": ["Without the coupling, neither edge is a threefold level that lies clear of the other bands, so no split-off energy is given.", "The remaining notes are on the crystal's structure and ground state.", "Its volume ends 6% smaller than in the measured structure from which it began. The calculation leaves out thermal and zero-point expansion."]}, "run_times": {"this_property": ["r²SCAN single point, 2 runs (52 atoms): 10 s (36 k-points) and 21 s (100 k-points) on 16 vCPUs (Intel Xeon).", "r²SCAN single point with band energies, 2 runs (52 atoms, 36 k-points): 20 s (bands at 66 k-points) and 29 s (bands at 124 k-points) on 16 vCPUs (Intel Xeon).", "r²SCAN+SOC single point with band energies (52 atoms, 36 k-points, with a search for the band edges over many further k-points): 19 s on 16 vCPUs (Intel Xeon).", "Together these used 26 vCPU-minutes."]}}